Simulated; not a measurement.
{"material": "amorphous Sb₃₃Te₅₂Se₁₅", "family": "selector and phase-change alloys", "design": {"base": "Te", "second": "Sb", "second_percent": 33, "third": "Se", "third_percent": 15, "fourth": null, "fourth_percent": 0}, "nominal_atomic_percent": {"Sb": 33.0, "Se": 15.0, "Te": 52.0}, "method": "One cell of this glass, which learned potentials quenched from the melt and DFT then relaxed. One cell's values scatter about the glass's. The melts were cooled under a load, which was chosen to bring six trial glasses near their measured densities. So fast a quench leaves more disorder than a real glass has, and the composition may really crystallise or unmix. The cells were relaxed in r²SCAN+rVV10 at one k-point, without spin, first by VASP and then more tightly by our DFT code, which moved this cell's atoms by up to 1.41 Å. The density, the neighbours, the spectrum and HSE06's levels are our DFT code's, of the cells as it left them. The moduli, the formation energy and any dielectric constant are VASP's, of the cells as VASP had left them. A cell counts as relaxed if no force is over 0.15 eV/Å. A learned potential proposes how the ions follow a strain or a field, and directions in which it slides are pinned. That can leave one cell's modulus a fifth too high. The moduli are Voigt's averages, an upper bound. Neighbours are counted within 0.4 Å of the sum of their covalent radii but not across four-membered rings, and their means are over the atoms. The mean bond length averages each kind of bond's median. The formation energy is from the elements' crystals and molecules, whose runs had their own cutoff and k-meshes, with no correction. The electrons' responses are plain r²SCAN's. The spectrum is our DFT code's, of independent electrons on a 2×2×2 mesh, with the empty bands raised by HSE06's shift. Tauc's line is fitted where α is 100,000 to 400,000 per cm. The index is at 1550 nm, from that spectrum alone. The index leaves out the defects' absorption, below the Tauc gap or under 0.25 eV in r²SCAN. From that cut up to the foot of the range of Tauc's fit, or to 0.2 eV above the cut if that is higher, ε₂ is capped by a curve of Tauc's form, (1 − cut/E)², which is scaled to meet the spectrum there, so that ε₂ falls to zero with no step. That shape is a choice. The cut, and the share of ε₂ that the cap keeps, are the whole glass's. A nearly gapless cell's index can be a fifth from the others'. In plain r²SCAN this cell's gap is 0.71 eV at Γ, but 0.51 eV on the spectrum's mesh, so a gap at Γ overstates its band gap.", "check_against_measurements": {"summary": "Against measurements on chalcogenide films and glasses, this method's mean error, and its root-mean-square error in a change, were: density 3% low and 4% (32 cases, and 1 with no value); Young's modulus 14% low and 20% (32 cases); index 7% high and 11% (18 cases); dielectric constant κ 4% high and 24% (8 cases, and 2 with no value); Tauc gap 22% low and 29% (27 cases). Over amorphous materials of all sorts, they were 1% high and 2% for 50 bond lengths, and 1% high and 13% for 53 coordination numbers. Between like materials the Tauc gap did no better than predicting no change. There were too few cases to judge dielectric constant κ. No formation energy or thermal conductivity was compared. The check didn't have the cap on the spectrum, or our DFT code's relaxation, spectra and levels, so the errors with those are untested.", "properties": {"density": {"bar": "met", "least_change_taken_as_resolved": "10%"}, "Young's modulus": {"bar": "missed, with an error in a change of 20%, against a bar of 13% and 44% for predicting no change", "least_change_taken_as_resolved": "22%"}, "refractive index": {"bar": "missed, with an error in a change of 11%, against a bar of 3.5% and 22% for predicting no change", "least_change_taken_as_resolved": "13%"}, "mean bond length": {"bar": "missed, with an error in a change of 2.7% among films, against a bar of 2% and 22% for predicting no change", "least_change_taken_as_resolved": "4%"}, "mean coordination number": {"bar": "missed, with an error in a change of 13% (15% among films), against a bar of 10% and 69% for predicting no change", "least_change_taken_as_resolved": "17%"}}, "failed": {"Tauc gap, between like materials": "an error in a change of 29%, against a bar of 9% and 24% for predicting no change"}}, "atoms_in_the_cell": {"Sb": 32, "Se": 15, "Te": 51}, "density_g_per_cm3": 5.659, "youngs_modulus_gpa": null, "mean_coordination": 2.633, "mean_bond_length_angstrom": 2.819, "formation_energy_ev_per_atom": -0.026, "refractive_index": 4.503, "tauc_gap_ev": 0.684, "bulk_modulus_gpa": null, "shear_modulus_gpa": null, "hse06_gap_between_levels_at_gamma_ev": 0.97, "failures": [], "structure_from_the_learned_potential": {"cubic_cell_side_angstrom": 14.841, "positions_angstrom": {"Sb": [[1.787, 13.76, 12.674], [4.412, 14.189, 9.458], [4.069, 13.93, 1.088], [5.389, 8.928, 6.999], [13.824, 2.436, 1.954], [5.79, 9.648, 10.707], [11.788, 10.057, 14.294], [1.925, 7.266, 3.743], [2.214, 5.174, 10.756], [10.259, 5.201, 11.178], [4.609, 3.088, 7.988], [9.508, 10.96, 3.607], [14.315, 7.224, 13.047], [11.916, 0.976, 8.755], [12.109, 11.143, 6.904], [8.878, 12.436, 0.09], [13.115, 3.549, 11.918], [3.959, 10.0, 14.24], [12.474, 8.784, 10.086], [2.659, 3.116, 2.224], [6.377, 4.376, 4.25], [12.621, 14.33, 5.059], [3.264, 6.125, 14.609], [6.654, 12.745, 5.292], [0.601, 14.572, 8.879], [10.186, 3.796, 6.674], [1.434, 10.613, 10.049], [14.455, 13.713, 1.74], [3.911, 10.756, 3.474], [9.625, 6.253, 4.422], [10.569, 2.208, 14.569], [12.938, 9.222, 4.223]], "Se": [[14.14, 6.261, 10.661], [8.805, 13.281, 2.708], [14.135, 12.804, 6.632], [11.868, 1.256, 12.517], [13.855, 2.496, 9.592], [2.344, 0.678, 10.638], [2.141, 3.558, 8.71], [9.919, 2.672, 8.992], [11.99, 11.427, 3.098], [6.363, 10.221, 4.361], [3.796, 0.711, 7.24], [4.845, 4.419, 1.871], [12.892, 1.702, 6.439], [13.957, 9.779, 12.455], [2.136, 7.795, 12.906]], "Te": [[6.213, 11.549, 7.904], [0.38, 11.161, 4.215], [8.004, 5.583, 0.596], [4.229, 8.061, 1.628], [9.01, 14.121, 10.967], [4.02, 13.427, 4.477], [14.551, 9.254, 8.175], [8.023, 11.759, 12.011], [7.602, 6.066, 10.67], [11.701, 0.634, 2.142], [3.869, 5.602, 5.503], [6.654, 1.242, 5.795], [6.016, 2.069, 10.284], [3.702, 8.287, 9.318], [11.102, 11.208, 9.459], [0.179, 9.173, 2.173], [12.976, 5.308, 3.814], [7.159, 6.973, 3.205], [14.564, 6.629, 5.623], [14.336, 12.82, 10.831], [7.561, 14.791, 8.629], [8.549, 3.796, 13.04], [6.608, 0.864, 1.628], [9.212, 9.383, 1.255], [8.917, 3.674, 2.607], [10.228, 13.25, 6.422], [11.601, 12.827, 14.032], [9.929, 8.621, 6.193], [1.793, 12.099, 0.585], [2.808, 9.46, 5.838], [2.338, 3.339, 5.011], [7.73, 5.172, 6.792], [11.347, 7.381, 2.346], [1.046, 3.53, 12.768], [4.682, 4.178, 11.936], [9.894, 9.317, 12.29], [0.375, 0.917, 14.782], [5.754, 11.692, 0.918], [6.055, 8.346, 13.19], [1.015, 5.46, 1.479], [3.788, 11.881, 11.797], [11.301, 6.958, 7.964], [9.271, 1.649, 4.966], [12.466, 4.309, 0.196], [8.05, 0.215, 14.129], [4.641, 14.724, 13.189], [7.96, 8.432, 9.297], [2.444, 12.425, 8.053], [5.048, 2.398, 14.468], [11.047, 6.878, 13.322], [0.699, 0.272, 3.949]]}}, "structure_relaxed_by_dft": {"cubic_cell_side_angstrom": 15.038, "positions_angstrom": {"Sb": [[1.636, 14.195, 13.1], [4.188, 14.313, 9.842], [4.071, 14.103, 1.74], [5.519, 9.053, 7.442], [13.916, 2.964, 1.95], [5.734, 10.093, 11.089], [11.51, 10.431, 14.453], [2.021, 7.118, 4.064], [2.467, 5.124, 10.705], [10.12, 5.47, 10.87], [4.892, 2.843, 8.103], [10.077, 11.123, 3.938], [14.843, 7.202, 13.22], [12.415, 1.277, 8.785], [12.922, 10.964, 6.882], [8.756, 12.878, 0.508], [13.197, 3.987, 11.518], [3.661, 10.121, 14.679], [12.731, 8.669, 10.436], [2.97, 2.962, 2.331], [6.582, 4.442, 4.113], [13.011, 14.556, 4.965], [3.633, 6.135, 14.93], [6.984, 12.809, 5.655], [0.379, 14.435, 9.0], [10.441, 3.614, 6.532], [1.184, 10.716, 10.596], [14.145, 14.243, 1.378], [4.546, 10.57, 3.748], [9.69, 6.392, 4.618], [10.922, 2.214, 14.228], [13.1, 9.073, 3.986]], "Se": [[14.522, 6.716, 10.657], [9.121, 13.379, 3.203], [14.5, 13.019, 6.612], [12.276, 1.579, 12.052], [13.98, 3.294, 9.151], [2.066, 0.645, 10.919], [2.38, 3.279, 8.94], [10.157, 2.594, 8.868], [12.5, 11.432, 2.994], [6.99, 10.276, 4.878], [3.854, 0.512, 7.521], [5.077, 4.343, 1.821], [13.173, 1.754, 6.31], [14.222, 9.775, 12.574], [2.334, 7.756, 13.119]], "Te": [[6.102, 11.792, 8.231], [1.418, 11.172, 3.094], [8.283, 5.6, 0.41], [4.231, 8.085, 1.809], [9.329, 14.364, 11.312], [4.108, 13.211, 4.669], [14.736, 9.322, 8.239], [7.932, 12.321, 12.52], [7.434, 6.397, 10.748], [11.859, 1.088, 2.322], [3.956, 5.556, 5.7], [6.782, 1.133, 6.108], [6.319, 1.782, 10.368], [3.81, 8.531, 9.68], [11.048, 11.821, 8.812], [0.24, 8.859, 2.103], [13.003, 5.224, 3.763], [7.265, 7.104, 3.275], [14.673, 6.333, 5.657], [14.275, 12.795, 10.98], [7.848, 14.848, 8.965], [8.743, 3.876, 13.207], [6.376, 0.613, 2.399], [9.457, 9.651, 1.325], [8.941, 3.659, 2.509], [10.105, 13.093, 6.521], [11.384, 13.239, 14.465], [10.372, 8.579, 6.407], [1.194, 12.228, 0.465], [2.739, 9.431, 5.772], [2.608, 3.219, 5.138], [8.07, 5.139, 6.789], [11.371, 7.594, 2.186], [0.784, 4.021, 12.76], [4.901, 4.17, 11.97], [9.666, 9.994, 12.321], [0.144, 1.164, 14.672], [5.592, 11.873, 0.952], [5.903, 8.693, 13.57], [1.368, 5.193, 1.435], [3.528, 11.882, 12.186], [11.396, 6.754, 8.335], [9.283, 1.532, 4.951], [12.426, 4.445, 0.014], [7.76, 0.464, 0.028], [4.384, 14.898, 13.676], [7.873, 8.732, 9.36], [2.378, 12.507, 8.418], [4.502, 2.589, 14.226], [11.194, 7.316, 12.71], [0.466, 0.199, 3.693]]}}, "structure_as_vasp_had_left_it": {"cubic_cell_side_angstrom": 15.013, "positions_angstrom": {"Sb": [[1.615, 13.867, 13.214], [4.246, 14.288, 9.788], [4.018, 14.098, 1.483], [5.709, 9.089, 7.394], [13.904, 2.813, 1.842], [5.728, 9.96, 11.074], [11.572, 10.274, 14.334], [1.916, 7.104, 3.848], [2.534, 5.216, 10.912], [10.067, 5.309, 10.869], [4.9, 2.926, 8.232], [10.05, 11.052, 3.723], [14.652, 7.373, 13.239], [12.421, 1.291, 8.798], [12.661, 11.033, 6.864], [8.853, 12.812, 0.417], [13.23, 3.988, 11.529], [3.664, 10.207, 14.646], [12.588, 8.58, 10.294], [2.763, 3.131, 2.342], [6.506, 4.426, 4.086], [12.939, 14.534, 5.055], [3.526, 6.303, 14.827], [6.997, 12.958, 5.602], [0.53, 14.578, 9.131], [10.458, 3.544, 6.469], [1.166, 10.73, 10.43], [14.224, 14.113, 1.515], [4.551, 10.76, 3.713], [9.712, 6.23, 4.414], [10.923, 2.08, 14.135], [13.057, 8.932, 4.085]], "Se": [[14.492, 6.758, 10.682], [9.237, 13.377, 3.064], [14.381, 13.02, 6.67], [12.381, 1.53, 11.976], [13.998, 3.335, 9.137], [2.233, 0.595, 10.932], [2.448, 3.509, 9.0], [10.153, 2.615, 8.85], [12.513, 11.308, 2.913], [6.905, 10.32, 4.693], [3.875, 0.647, 7.485], [4.893, 4.477, 1.762], [13.176, 1.798, 6.314], [14.009, 9.864, 12.527], [2.171, 7.974, 13.13]], "Te": [[6.311, 11.815, 8.213], [0.808, 10.882, 4.325], [8.207, 5.548, 0.409], [4.142, 8.193, 1.838], [9.392, 14.371, 11.311], [4.244, 13.373, 4.751], [14.546, 9.338, 8.164], [7.966, 12.283, 12.416], [7.369, 6.203, 10.547], [11.861, 0.914, 2.146], [4.062, 5.722, 5.632], [6.784, 1.082, 6.107], [6.245, 1.738, 10.506], [3.842, 8.509, 9.518], [10.989, 11.811, 8.966], [0.292, 9.038, 2.229], [12.891, 5.103, 3.653], [7.25, 7.036, 3.14], [14.534, 6.314, 5.507], [14.324, 12.845, 11.012], [7.871, 14.923, 8.985], [8.702, 3.756, 13.136], [6.368, 0.663, 2.19], [9.364, 9.596, 1.301], [8.944, 3.635, 2.447], [10.276, 13.53, 6.863], [11.512, 13.085, 14.343], [10.434, 8.432, 6.313], [1.467, 12.187, 0.604], [2.683, 9.358, 5.765], [2.627, 3.387, 5.158], [8.013, 5.022, 6.657], [11.352, 7.493, 2.149], [0.794, 3.966, 12.824], [4.884, 4.19, 12.275], [9.62, 9.883, 12.262], [0.179, 1.018, 14.681], [5.677, 11.852, 0.997], [5.859, 8.542, 13.535], [1.158, 5.412, 1.398], [3.574, 11.822, 12.033], [11.379, 6.613, 8.273], [9.324, 1.398, 4.95], [12.358, 4.35, 14.981], [7.877, 0.446, 14.917], [4.412, 14.775, 13.639], [7.925, 8.59, 9.268], [2.347, 12.51, 8.337], [4.604, 2.496, 14.482], [11.081, 7.214, 12.697], [0.461, 0.309, 3.776]]}}, "notes_on_the_results": {"why_null": "Values of youngs_modulus_gpa, bulk_modulus_gpa and shear_modulus_gpa that aren't known to be sound are left out."}, "run_times": ["melt and quench on a learned NEP in LAMMPS, and an anneal on PET-MAD-S 1.6, 6 runs (98 to 102 atoms): 712 to 937 s each on 4 vCPUs (Intel Xeon).", "r²SCAN+rVV10 relaxation in our DFT code, 6 runs (98 to 102 atoms): 104 to 556 s each on 8 vCPUs (AMD EPYC, Intel Xeon).", "r²SCAN optical spectrum and HSE06 levels in our DFT code, 6 runs (98 to 102 atoms): 127 to 241 s each on 16 vCPUs (AMD EPYC, Intel Xeon)."]}